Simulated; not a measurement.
{"formula": "Tl3Se2S", "space_group": "Immm", "property": "Bader charges", "method": {"name": "r²SCAN+rVV10, with Bader's analysis of the density", "program": "our DFT code", "known_error": "In our tests on over 100 crystals, our DFT code's and VASP's mean charges of an element differed by 0.01 e in the median, and by about 0.3 e at most, in perchlorates, where our DFT code's match a calculation with all the electrons."}, "notes": ["A Bader charge is not an oxidation state: in a salt it's usually smaller, and in an alloy it also counts how the atoms share the space.", "Our own script averages the atoms' charges, and gives any maximum of the density on a bond between two like atoms of a non-metal or metalloid to those atoms.", "Electrons between the atoms, as in an electride, count as an atom's unless the density has a maximum there.", "The values leave out spin–orbit coupling."], "values": {"mean_charges_e": {"Tl": 0.69, "Se": -0.62, "S": -0.81}, "mean_basin_volumes_Å3": {"Tl": 24.2, "Se": 28.4, "S": 25.8}}, "structure": {"cell": {"a": 4.102, "b": 6.126, "c": 12.341}, "sites": [["Tl", "2a", 0, 0, 0], ["Tl", "4i", 0, 0, 0.3402], ["Se", "4j", 0.5, 0, 0.1643], ["S", "2d", 0.5, 0, 0.5]], "relaxed_in": "r²SCAN+rVV10", "starting_structure": "a calculated one from the Alexandria database"}, "ground_state": {"method": "r²SCAN+rVV10", "program": "our DFT code", "energy_above_hull_meV_per_atom": 30, "magnetic_order": "none"}, "notes_on_the_results": {"notes": ["The remaining notes are on the crystal's structure and ground state.", "The crystal's relaxation began in space group C2/c with 12 atoms in the primitive cell, and ended within 0.03 Å of the higher symmetry of space group Immm."]}, "run_times": {"this_property": ["Our DFT code, r²SCAN+rVV10 single point with Bader charges (6 atoms, 576 k-points): 25 s on 4 vCPUs (Intel Xeon)."]}}